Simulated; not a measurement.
{"formula": "LaBr3", "space_group": "Cmcm", "property": "effective masses", "method": {"name": "r²SCAN+rVV10 without spin–orbit coupling or phonons, as the bare bands' conductivity masses, averaged over each edge's carriers at 300 K", "program": "The DFT code and BoltzTraP2 26.3.1", "known_error": "In our tests against HSE06 with spin–orbit coupling, r²SCAN's mean masses were 8% off for the electrons of 12 semiconductors and 13% off for the holes of nine, which were mostly too light."}, "notes": ["The layers lie in the ac plane.", "A carrier's mass is the harmonic mean over directions.", "The distance to the next band is the least at one k-point, among the states within 0.1 eV of the edge.", "Coordinates of k are in the reciprocal axes of the conventional cell.", "The remaining notes are on the crystal's structure and ground state.", "The gap of a halide in r²SCAN+rVV10 is typically 25 to 35% too narrow, by our tests."], "values": {"electron_mass_mₑ": 1.7, "electron_masses_by_direction_mₑ": {"along b": 1.1, "along c": 2.1, "along a": 2.5}, "electron_mass_within_layers_mₑ": 2.3, "electron_density_of_states_mass_mₑ": 1.6, "effective_density_of_conduction_states_at_300_K_per_cm3": 5.3e+19, "conduction_bottom_at": "zone-boundary point k = (0, 1, 0)", "distance_to_the_next_conduction_band_eV": 0.15, "hole_mass_mₑ": 0.91, "hole_masses_by_direction_mₑ": {"along c": 0.42, "along a": 1.7, "along b": 2.8}, "hole_mass_within_layers_mₑ": 0.68, "hole_density_of_states_mass_mₑ": 1.2, "effective_density_of_valence_states_at_300_K_per_cm3": 3.2e+19, "valence_top_at": "Γ", "distance_to_the_next_valence_band_eV": 0.16}, "structure": {"cell": {"a": 4.258, "b": 12.436, "c": 9.263}, "sites": [["La", "4c", 0, 0.2453, 0.25], ["Br", "4c", 0, 0.5781, 0.25], ["Br", "8f", 0, 0.143, 0.5636]], "relaxed_in": "r²SCAN+rVV10", "starting_structure": "a calculated one from the Alexandria database"}, "ground_state": {"method": "r²SCAN+rVV10", "program": "dft", "energy_above_hull_meV_per_atom": 15, "magnetic_order": "none"}, "notes_on_the_results": {"notes": ["The remaining notes are on the crystal's structure and ground state.", "The crystal lies 15 meV per atom above another structure of this formula, a measured one (COD 1540318) in space group P6_3/m."]}, "run_times": {"this_property": ["r²SCAN+rVV10 single point with band energies, 2 runs (8 atoms, 48 k-points): 8 s (bands at 52 k-points) and 9 s (bands at 57 k-points) on 4 vCPUs (Intel Xeon).", "r²SCAN+rVV10 single point with band energies, 4 runs (8 atoms, 48 k-points): from 8 s (bands at 171 k-points) to 37 s (bands at 320 k-points) on 16 vCPUs (Intel Xeon), summing to 70 s.", "BoltzTraP2, band interpolation and Boltzmann transport (8 atoms, 13 bands, 494 irreducible k-points): 30 s on 4 vCPUs (AMD EPYC).", "Together these used 22 vCPU-minutes."]}}